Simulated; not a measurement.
{"formula": "CsV(SO4)2", "space_group": "R-3", "property": "refractive index and optical absorption", "method": {"name": "r²SCAN+U by independent particles, moved to HSE06's gap, without excitons, local fields, phonons or spin–orbit coupling", "program": "dft", "known_error": "We have no test on magnets, and in our tests on 54 other crystals with direct gaps over 1.2 eV, it missed the refractive index measured below the gap by 3% on average."}, "notes": ["In a magnet one shift for all transitions is crude, and those within an ion's own shell, which colour many such crystals, are missing.", "The onsets share the error of HSE06's gap. In our tests on seven magnetic oxides of Ti or V, HSE06's gap was 0.9 to 2.2 eV wider than the measured one.", "Coordinates of k are in the reciprocal axes of the conventional cell.", "The remaining notes are on the crystal's structure and ground state.", "In our tests on oxides, the gap in r²SCAN with a U missed measured ones by 0.5 eV on average, and was about as often too wide as too narrow.", "r²SCAN+U can choose the wrong magnetic order, or give one to a crystal that really has none."], "caution": "Some of these results are doubtful; see the notes after them.", "structure": {"cell": {"a": 4.885, "c": 26.464}, "sites": [["Cs", "3a", 0, 0, 0], ["V", "3b", 0, 0, 0.5], ["S", "6c", 0, 0, 0.2298], ["O", "6c", 0, 0, 0.2847], ["O", "18f", 0.0295, 0.4002, 0.8776]], "relaxed_in": "r²SCAN+U (U = 1 eV on V)", "starting_structure": "a calculated one from the Alexandria database"}, "values": {"refractive_index_at_long_wavelengths": 1.65, "electronic_permittivity": 2.71, "refractive_index_at_589_nm": 1.67, "refractive_index_at_589_nm_by_polarisation": {"across c": 1.67, "along c": 1.66}, "birefringence_at_long_wavelengths": 0.011, "birefringence_at_589_nm": 0.014, "abbe_number": 41, "onset_of_direct_absorption_at_1_per_μm_eV": 3.5, "onset_above_band_gap_eV": 0.22, "onset_of_direct_absorption_at_10_per_μm_eV": 5.03, "direct_absorption_at_589_nm_per_μm": 0, "efficiency_of_an_ideal_solar_cell_0.5_μm_thick_by_direct_absorption_percent": 0.9}, "ground_state": {"method": "r²SCAN+U", "program": "dft", "energy_above_hull_meV_per_atom": 0, "magnetic_order": "ferromagnetic", "kind_of_order_is_decided_in_this_method": false}, "notes_on_the_results": {"notes": ["Every transition is moved up by 1.67 eV, which makes the least direct gap 3.47 eV, as in HSE06. The band gap in HSE06 is 3.28 eV, and without phonons nothing is absorbed between the two.", "The transition across r²SCAN+U's least direct gap, at the zone-boundary point k = (0, 0.5, 1), is forbidden or nearly so: its Kane energy 2|p|²/m is under 0.01 eV. No transition at that point up to 3.0 eV higher has a mean Kane energy of 1 eV.", "Some polarisation reaches 1 per μm at 3.49 eV, but from 3.84 to 4.82 eV none does, and only at 4.93 eV do they all. By axis, it is first reached at 3.49 eV across c and 4.93 eV along c. In between, the strongest absorption falls back to 0.00 per μm, at 4.03 eV.", "Up to 10 eV, the mean ε₂, smoothed by 0.1 eV, has 7 peaks, of which the lowest in energy and the most prominent are 1.6 at 5.1 eV, 1.1 at 6.4 eV, 1.4 at 8.0 eV and 1.5 at 8.9 eV.", "A weaker band lies below the main absorption, and the onset at 1 per μm may be either's.", "The remaining notes are on the crystal's structure and ground state.", "The magnetic order is undecided, since the lowest states are too close to rank with confidence."]}, "run_times": {"this_property": ["HSE06 single point with band energies (12 atoms, 49 k-points, bands at 3 k-points, spin-polarised): 35 s on 16 vCPUs (Intel Xeon).", "r²SCAN+U single point with independent-particle optics (12 atoms, 256 k-points, 86 bands, k·p interpolation between the k-points, spin-polarised): 49 s on 16 vCPUs (Intel Xeon).", "r²SCAN+U single point with independent-particle optics (12 atoms, 256 k-points, 1 k-point for the optics, 24 empty bands, spin-polarised): 28 s on 16 vCPUs (Intel Xeon).", "Together these used 30 vCPU-minutes."]}}